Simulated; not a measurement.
{"formula": "MgGeTe2", "space_group": "R-3m", "property": "point defect", "of": {"defect": "Mg on Ge's site"}, "method": {"name": "r²SCAN+rVV10 supercell at one k-point, searched from several starting structures in PBEsol, corrected for its size, and set against HSE06's band edges", "program": "VASP 6.6.1, with our DFT code for the band edges and the permittivity, and pydefect 0.10.1 for the correction"}, "notes": ["Charges from +2 to −2 were calculated, in a supercell of 48 atoms whose images lie 11.1 Å apart. There, at one mean-value k-point, away from Γ, VASP relaxed 15 defect structures with PBEsol, and then, with r²SCAN+rVV10, the best at each charge that the defect held. A relaxation stops, often at its first step in the second functional, once it is predicted to gain under 4 meV more in the first or 8 meV in the second, and that gain is counted. One that runs out of steps may have up to 50 meV left. The size correction (after Kumagai and Oba) uses a static permittivity of 61 to over 200 by axis.", "An electron that might trap itself beside it wasn't sought. Only the nearest neighbours are listed, so longer bonds may be left out."], "caution": "Some of these results are doubtful; see the notes after them.", "structure": {"cell": {"a": 4.226, "c": 20.531}, "sites": [["Mg", "3a", 0, 0, 0], ["Ge", "3b", 0, 0, 0.5], ["Te", "6c", 0, 0, 0.2508]], "relaxed_in": "r²SCAN+rVV10", "starting_structure": "a calculated one from the Alexandria database"}, "values": {"host_band_gap_eV": 0.63, "stable_charges": [0], "transition_levels": [], "formation_energy_with_fermi_level_at_valence_band_top_eV": {"0": -0.46}, "formation_energy_with_fermi_level_in_mid_gap_eV": -0.46, "growth_for_these_energies": {"favours_the_defect": "most", "chemical_potentials_from_elements_at_0_K_eV": {"Mg": -1.92, "Ge": 0.0}, "in_equilibrium_with": ["the phases into which the crystal would decompose, in its place", "solid GeTe from Alexandria", "solid MgTe from the Materials Project"]}}, "ground_state": {"method": "r²SCAN+rVV10", "program": "our DFT code", "energy_above_hull_meV_per_atom": 80, "magnetic_order": "none"}, "notes_on_the_results": {"notes": ["Its formation energy is below zero at every Fermi level, so either the crystal takes up this defect in bulk, or a competing phase that would limit it isn't listed.", "Aligned by the mean electrostatic potential, HSE06's valence-band top lies 0.19 eV below r²SCAN+rVV10's, and its conduction-band bottom 0.02 eV above r²SCAN+rVV10's, whose gap is 0.42 eV with the supercell's settings. These values leave out spin–orbit coupling, which narrows the ground state's gap by 0.07 eV. Unless it is said below, a deep level stays put while those edges move, so its depth changes by that edge's shift.", "The defect is neutral at every Fermi level, with no level in the gap.", "At a charge of 0, it has 6 Te at 3.01 Å, where Ge had 6 Te at 2.99 Å.", "These energies put the crystal 80 meV per atom above its competing phases of other formulas, so it is taken as level with them, which narrows the chemical potentials' range or fixes them.", "No growth is in equilibrium with so unstable a crystal. Its own atoms' chemical potentials are on average 0.08 eV higher than those that are used, and one element's may be many times that, which would shift the formation energies, but not the levels.", "The remaining notes are on the crystal's structure and ground state.", "In r²SCAN+rVV10, a gap as narrow as this crystal's is often half the real one, or less."], "on_the_method": {"known_error": "This sort of defect wasn't checked systematically, but donors' levels deeper than 0.1 eV were 0.4 eV from measured ones on average, and anion vacancies' 0.6 eV; formation energies were 0.5 eV off for Schottky and Frenkel pairs, nearly all in halides, and a like calculation of neutral oxygen vacancies was 0.8 eV off."}}, "run_times": {"this_property": ["Our DFT code, r²SCAN single point, 2 runs (4 atoms): 5 s (108 k-points) and 5 s (392 k-points) on 4 vCPUs (AMD EPYC).", "Our DFT code, r²SCAN single point with band energies, 5 runs (4 atoms): from 5 s (242 k-points, bands at 19 k-points) to 9 s (242 k-points, bands at 150 k-points) on 4 vCPUs, summing to 33 s.", "Our DFT code, HSE06 single point with band energies (4 atoms, 196 k-points, bands at 7 k-points): 70 s on 16 vCPUs (Intel Xeon).", "Our DFT code, r²SCAN DFPT Γ-point phonons, permittivity and Born charges with their ground state (4 atoms, 196 k-points, 784-point k-mesh for the density and further k-points of its own for the field's response): 92 s on 4 vCPUs (Intel Xeon).", "Our DFT code, r²SCAN DFPT Γ-point phonons with their ground state (4 atoms, 500 k-points): 17 s on 16 vCPUs (Intel Xeon).", "pydefect, finite-size charge corrections, 12 runs: 2 to 3 s each on 4 vCPUs (AMD EPYC), summing to 33 s.", "Its runs, timed or not, include those on the perfect crystal, and any on an element, but not those behind its hull of competing phases."]}}